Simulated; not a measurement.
{"material": "amorphous Hf₆₇Ti₂₃Nb₁₀ oxide", "nominal_atomic_percent": {"Hf": 21.97, "Nb": 3.28, "O": 67.21, "Ti": 7.54}, "how_its_cells_were_made": "The learned potential PET-MAD-S 1.6 cooled 6 melts of about 99 atoms (starting temperature 3900 to 4500 K) at 85 to 270 K/ps, with its pressure corrected to DFT's, to 45% of their starting temperature, and then to 300 K in a few ps. VASP, in r²SCAN+rVV10 without spin, then relaxed each glass's atoms and volume at 0 K. Springs kept the hot anions from pairing. So fast a quench leaves more disorder than a real glass has, and the composition may really crystallise or unmix.", "cell": "Number 4 of 6. One cell's values scatter about the glass's.", "atoms_in_the_cell": {"Hf": 22, "Nb": 4, "O": 68, "Ti": 7}, "structure": {"method": "A learned potential's quench, last relaxed in r²SCAN+rVV10 by our DFT code.", "cubic_cell_side_angstrom": 10.744, "positions_angstrom": {"Hf": [[0.27, 6.64, 1.73], [9.87, 4.2, 9.25], [2.06, 4.69, 10.56], [9.51, 2.81, 6.16], [1.05, 8.22, 5.24], [3.94, 9.88, 5.48], [3.15, 7.12, 2.85], [5.96, 6.32, 0.18], [8.46, 0.74, 3.07], [6.17, 8.79, 3.18], [7.08, 0.03, 6.75], [10.57, 2.98, 2.15], [6.9, 3.12, 1.11], [8.32, 5.66, 3.37], [3.7, 1.42, 10.43], [0.02, 7.8, 9.28], [6.86, 3.23, 8.74], [0.88, 10.08, 1.44], [8.39, 8.53, 0.74], [3.97, 7.34, 8.35], [7.67, 7.76, 8.38], [4.2, 2.38, 6.44]], "Nb": [[5.03, 4.87, 3.31], [4.73, 1.55, 3.22], [1.11, 0.9, 4.44], [1.84, 5.02, 7.16]], "O": [[8.94, 4.52, 5.08], [2.69, 3.72, 6.25], [0.5, 8.54, 7.39], [9.07, 7.05, 2.11], [8.2, 9.53, 2.6], [5.14, 3.31, 2.15], [8.36, 4.2, 7.76], [2.75, 5.75, 8.79], [9.58, 6.48, 8.22], [1.85, 10.13, 5.97], [10.37, 9.69, 4.65], [7.62, 10.4, 0.28], [10.51, 8.53, 0.67], [3.34, 3.3, 10.68], [1.04, 7.21, 3.48], [7.2, 1.21, 8.5], [7.6, 7.53, 4.19], [0.75, 1.82, 6.25], [2.03, 8.24, 1.38], [4.31, 8.8, 2.02], [8.58, 2.71, 2.24], [6.57, 1.31, 2.49], [6.12, 4.41, 10.27], [10.74, 4.63, 6.82], [5.73, 8.74, 5.59], [5.16, 0.57, 6.49], [3.71, 1.25, 1.77], [3.19, 1.11, 4.81], [10.03, 2.42, 8.23], [8.41, 3.38, 10.31], [5.15, 7.07, 3.73], [3.64, 9.12, 7.44], [9.91, 1.69, 4.33], [9.86, 7.16, 5.4], [7.92, 1.79, 6.21], [1.4, 2.33, 3.29], [2.24, 10.71, 0.21], [9.11, 8.85, 9.41], [1.26, 3.78, 8.77], [7.66, 10.45, 4.74], [7.87, 6.89, 10.3], [3.38, 5.29, 3.92], [6.55, 7.91, 1.41], [4.17, 7.45, 10.44], [3.02, 8.32, 4.55], [5.36, 3.44, 7.53], [7.45, 6.58, 6.69], [8.4, 9.11, 6.74], [6.48, 5.19, 4.55], [4.57, 6.42, 6.63], [10.23, 0.73, 1.85], [5.06, 10.45, 3.79], [0.79, 0.24, 8.68], [4.9, 2.98, 4.58], [3.04, 1.61, 8.3], [4.57, 5.87, 1.67], [1.65, 10.31, 3.24], [1.83, 6.63, 6.32], [2.01, 5.6, 1.57], [0.22, 5.99, 10.33], [0.39, 3.46, 0.33], [5.86, 6.9, 8.86], [5.78, 1.87, 10.43], [7.07, 5.03, 1.94], [6.56, 9.5, 8.45], [2.05, 8.47, 9.35], [10.18, 4.89, 2.64], [4.66, 10.27, 10.25]], "Ti": [[3.53, 8.99, 0.42], [1.1, 1.9, 8.06], [5.9, 6.84, 5.55], [8.76, 8.88, 4.98], [9.16, 5.82, 6.45], [6.46, 0.07, 9.81], [1.83, 9.69, 7.9]]}}, "density": {"method": "The volume that VASP's r²SCAN+rVV10 gave after the learned potential's quench.", "known_error": "It was 4% from the measured density (root mean square) in 45 oxide glasses and dense films.", "g_per_cm3": 7.66}, "thermal_conductivity": {"method": "Calculated by the harmonic theory of Allen and Feldman, in r²SCAN+rVV10 without spin, by our plane-wave PAW DFT code. That relaxed the cell's atoms again at its volume, to 0.003 eV/Å, and found its force constants by perturbation theory, at 500 eV and Γ. They were interpolated to 4×4×4 wavevectors, with the long-ranged forces of the Born charges. A mode's diffusivity sums its couplings to the others by the heat flux, and we gave that sum's delta function a Gaussian's standard deviation of 1.1 meV, which is four spacings of the lower half of the modes. The modes have Bose–Einstein statistics, and the structure is frozen at every temperature. Anharmonicity, the long free paths of sound waves, any electrons' heat and a film's interfaces are left out.", "known_error": "It usually reads low, and it failed its check on films. For about 55 bulk oxide glasses at room temperature, it gave a median 0.8 of the measured value, and 0.65 to 1.1 for eight in ten. About a quarter of those were measured as diffusivities, which we multiplied by our own heat capacities. For 19 oxide and nitride films the median was 0.8 too, but that range was 0.5 to 1.6, and it predicted the changes between one laboratory's films no better than assuming none. In–Zn and In–Ga–Zn oxides read 0.45 to 0.75, and no oxide of Hf or Zr could be checked. Other temperatures are nearly unchecked, and the cold values can be much lower still, as Si₃N₄'s was at 100 K.", "at_300_k_w_per_m_k": 0.825, "along_x_y_and_z_at_300_k_w_per_m_k": [0.819, 0.839, 0.818], "by_temperature_w_per_m_k": {"100 K": 0.391, "150 K": 0.547, "200 K": 0.668, "250 K": 0.759, "300 K": 0.825, "400 K": 0.91, "500 K": 0.958, "600 K": 0.988}}, "dielectric_response": {"method": "Perturbation theory in r²SCAN+rVV10 by our DFT code, on a shifted 2×2×2 mesh, with the ions' part from the harmonic modes at Γ. One soft mode can dominate that part in a cell.", "known_error": "These weren't themselves checked against measurements. In 356 oxide cells both constants were a median 2% above those of a method in VASP, whose static constant erred by about 25% against measured oxides. That one was 1.6 to 1.8 times too high for five of nine films with much La or Zr, and only 0.4 to 0.6 of the four highest measured constants, those of Nb₂O₅, SrTa₂O₆, LaLuO₃ and a bismuth borate.", "electronic_dielectric_constant": 4.6, "static_dielectric_constant": 20.9, "mean_born_charges_e": {"Hf": 5.13, "Nb": 5.71, "O": -2.48, "Ti": 4.74}}, "notes_on_the_results": {"remarks": ["1 of the 6 melts showed Bragg peaks at first, and ended amorphous only when cooled again, faster."]}, "run_times": ["r²SCAN+rVV10 relaxation, perturbation theory with a field and Allen–Feldman sums in our DFT code (101 atoms): 756 s on 16 vCPUs (AMD EPYC)."]}